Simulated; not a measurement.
{"fragment": "CH3CCHCCH2", "formula": "C5H6", "face": "CoSi₂(110)", "about": "Part of a network of reactions for the thermal atomic layer deposition of CoSi2 on itself. The slab was cut from the crystal at rev-vdW-DF2's lattice (a = 5.349 Å), and is 7.6 Å thick, with its lowest 60% of atoms held and Co and Si outermost. In rev-vdW-DF2 its surface energy is 16% above that of the lowest face that was tried, (111), at chemical potentials midway between those of the film's equilibria with its two neighbouring solids. In rev-vdW-DF2's tests of this slab with Cl, CO and an adatom, a finer k-mesh than the energies' moved an energy of adsorption by up to 0.03 eV (1.8%), a wider cell (where the site was the same) by 0.02 eV (1.3%), and more held layers by 0.03 eV (1.8%), where the percentages are of those energies' mean size.", "method": "Plane-wave PAW DFT. rev-vdW-DF2 made the structures and vibrations, from starts that learned potentials proposed, and r²SCAN+rVV10, optB88-vdW and RPBE are single points on those structures. optB88-vdW is close kin to rev-vdW-DF2, so their agreement shows little, and RPBE has no dispersion, so it binds large fragments too weakly. A star marks what is adsorbed. Each fragment is alone in its cell on a clean face, where a film that grows is crowded and rough. Energies are electronic, with no zero-point energy unless they say so. The slab is Co30Si60, with its lowest 54 atoms held, in a cell of 1.21 nm² by 25 Å, with a dipole correction. Its k-mesh is 2×2 shifted for structures and 3×3 shifted for energies, which are extrapolated from a Gaussian smearing of 0.2 eV. Each energy had a search for lower electronic states. rev-vdW-DF2's also tested for a magnet, and the other methods have spin only where it found one. Free molecules and solids were relaxed in rev-vdW-DF2 too, in cells and meshes of their own, and each method has one cutoff for them and the slab. Atoms count as bonded within 1.22 times the sum of their covalent radii plus 0.1 Å, and hollows of different stacking aren't told apart. Wavenumbers are with the slab held still, so by the reduced mass the stretch of a bond to one of its atoms is too low, by up to about half where that atom is much the lighter.", "search": "The learned potential PET-MAD relaxed 112 starts, which were made by docking it at random sites. It then tried 96 changes to the lowest. Another learned potential relaxed 144 more starts. DFT relaxed 5 of the proposed structures.", "known_errors": ["Against 9 binding energies of H, O and small molecules on Ru, Rh and Ir, derived from measurements, the mean absolute error was 0.33 eV (29% of the mean size) in rev-vdW-DF2, 0.49 (43%) in r²SCAN+rVV10, 0.33 (29%) in optB88-vdW and 0.29 (25%) in RPBE. In rev-vdW-DF2, all of them were too strong. RPBE's error is mostly that of NH₃ and two alkanes, which it binds too weakly or not at all. In rev-vdW-DF2, 7 differences between them of over 0.2 eV (0.61 on average) were 25% off, and 100% had the right sign. So rev-vdW-DF2 missed our pass mark (0.2 eV and 25%, with differences under 50% off and 85% right in sign). Trends between faces are barely tested. No measured case had a halogen, a precursor or a large ligand, or was on Mo or a compound.", "A random 75 early fragments were searched again, about three times as hard and from another seed. In rev-vdW-DF2 that found a state over 0.1 eV lower (3% of a mean formation energy) in 6 of them, by at most 0.8 eV. The larger ones among them had had about 50 to 65 starts on PET-MAD, where later ones have 112."], "first_starts_that_became_something_else_on_PET-MAD": {"cyclo[C(CH2)C(CH3)CH]*": 5, "CH3CCCCH2* + H*": 1}, "formation_energy_eV": {"reaction": "5 CH4(g) → CH3CCHCCH2* + 7 H2(g)", "rev-vdW-DF2": 4.0, "r²SCAN+rVV10": 4.35, "optB88-vdW": 4.0, "RPBE": 5.68, "range": "1.68 eV, 37% of their mean size (0.35 eV without RPBE)", "signs": "agree"}, "in_rev-vdW-DF2": {"bonded": "C to 1 Si; C to 1 Co and 1 Si (×2); C to 1 Co", "bonds_to_the_slab_Å": {"C1–Si(s)": [2.0], "C4–Si(s)": [1.83], "C4–Co(s)": [2.23], "C5–Co(s)": [2.12], "C7–Si(s)": [1.9], "C7–Co(s)": [2.08]}, "own_bonds_Å": {"C1–C4": 1.51, "C4–C5": 1.41, "C5–C7": 1.44, "C7–C8": 1.51}, "bader_charge_e": -2.02, "bader_charges_e": {"C1": -0.56, "C4": -0.77, "C5": -0.08, "C7": -0.76, "C8": 0.03}, "work_function_eV": {"clean": 5.09, "with_it": 4.51}, "d_band_centre_of_the_bonded_atoms_when_clean_eV": -1.17, "largest_move_of_a_slab_atom_Å": 0.3, "poses_and_their_eV_above_it_on_the_structures_mesh": [["C to 1 Si; C to 1 Co and 1 Si (×2); C to 1 Co", 0.0], ["C to 1 Si; C to 1 Co and 1 Si (×2); C to 1 Co", 0.28], ["C to 1 Co (×2); C to 1 Co and 1 Si (×2)", 0.41], ["C to 1 Co and 1 Si (×3); C to 1 Si", 0.65]], "structure_Å": "C1 0.00 0.00 1.69; H2 0.12 -0.78 2.47; H3 -0.71 0.75 2.08; C4 1.37 0.52 1.34; C5 2.27 1.30 2.10; H6 1.94 1.74 3.06; C7 3.59 1.62 1.65; C8 4.46 2.43 2.58; H9 4.96 1.75 3.30; H10 3.87 3.15 3.16; H11 5.26 2.98 2.06; Si(s) -0.76 -0.92 0.08; Co(s) 2.23 2.23 0.20; Si(s) 1.98 -0.18 -0.24; Si(s) 4.26 0.71 0.12"}, "run_times": ["a search for a fragment's poses with the learned potential PET-MAD (101 atoms): 1,317 s on 16 vCPUs (Intel Xeon).", "relaxations with a learned potential, and not DFT (101 atoms): 30 s on one shared H100.", "rev-vdW-DF2 relaxation of a slab, 6 runs (90 to 101 atoms): 25 to 214 s each on 16 vCPUs (AMD EPYC, Intel Xeon).", "rev-vdW-DF2 single point on a slab, with a search for lower electronic states, 3 runs (90 to 101 atoms): 59 to 470 s each on 16 vCPUs (AMD EPYC, Intel Xeon).", "r²SCAN+rVV10 single point on a slab, with a search for lower electronic states, 2 runs (90 to 101 atoms): 132 to 280 s each on 16 vCPUs (AMD EPYC).", "optB88-vdW single point on a slab, with a search for lower electronic states, 2 runs (90 to 101 atoms): 114 to 154 s each on 16 vCPUs (Intel Xeon).", "RPBE single point on a slab, with a search for lower electronic states, 2 runs (90 to 101 atoms): 38 to 73 s each on 16 vCPUs (AMD EPYC).", "rev-vdW-DF2 force constants of an adsorbate by finite differences in the DFT code, 2 runs (101 atoms): 639 to 1,093 s each on 16 vCPUs (Intel Xeon)."]}